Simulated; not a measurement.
{"formula": "Mg3Au3Al2", "space_group": "P6_3/mcm", "property": "plasma frequency and Fermi velocity", "method": {"name": "r²SCAN", "program": "The DFT code and BoltzTraP2 26.3.1", "known_error": "In our tests on 28 metals, its plasma frequencies missed the measured ones by 13% in the median and were mostly too high, most of all in the magnets Fe and FeSn, at 1.7 and 2.6 times the measured."}, "notes": ["BoltzTraP2 interpolated the bands from 2700 irreducible k-points. The sums over the Fermi surface are at 300 K, without spin–orbit coupling. The plasma frequency is Drude's, unscreened. All electrons are taken to have one mean free path λ, which isn't calculated. Correlations that make electrons heavier are left out."], "structure": {"cell": {"a": 7.859, "c": 5.325}, "sites": [["Mg", "6g", 0.2495, 0, 0.25], ["Au", "6g", 0.6033, 0, 0.25], ["Al", "4d", "1/3", "2/3", 0]], "relaxed_in": "r²SCAN", "starting_structure": "a calculated one from the Alexandria database"}, "values": {"plasma_frequency_eV": 5.08, "rms_fermi_velocity_1e5_m_per_s": 7.54, "resistivity_times_mean_free_path_1e-16_ohm_m2": 15.3, "lowest_plasma_frequency_eV": 4.94, "highest_plasma_frequency_eV": 5.37, "resistivity_times_mean_free_path_along_best_axis_1e-16_ohm_m2": 13.6, "resistivity_times_mean_free_path_along_worst_axis_1e-16_ohm_m2": 16.3}, "ground_state": {"method": "r²SCAN", "program": "dft", "energy_above_hull_meV_per_atom": 29, "magnetic_order": "none"}, "notes_on_the_results": {"notes": ["The plasma frequency is 4.94 eV in the ab plane and 5.37 along c, with a root mean square of 5.08. On their own k-mesh, these sums have 0.31 states per eV and atom at the Fermi level.", "The resistivity times λ is 16.3 × 10⁻¹⁶ Ω m² in the ab plane and 13.6 along c, with a harmonic mean of 15.3."]}, "run_times": {"this_property": ["r²SCAN single point with band energies, 14 runs (16 atoms, 200 k-points): from 7 s (bands at 35 k-points) to 59 s (bands at 320 k-points) on 16 vCPUs, summing to 5.5 min.", "BoltzTraP2, band interpolation and Boltzmann transport, 6 runs (16 atoms): from 8 s (7 bands, 35 irreducible k-points) to 68 s (8 bands, 2,700 irreducible k-points) on 4 vCPUs (Intel Xeon), summing to 2.0 min.", "Together these used 97 vCPU-minutes."]}}